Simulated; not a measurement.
{"material": "amorphous SiO₂/largely crystalline HfO₂ with an oxide layer of 75% C and 25% Dy", "family": "dipole layers between amorphous silica and largely crystalline hafnia", "design": {"dopant": "Dy", "codopant": "C", "share": 75}, "added_cations_1e14_per_cm2": {"C": 5.44, "Dy": 1.81}, "method": "Learned potentials made this structure. NEP89 quenched the two films, and PET-MAD relaxed them, and then, with every mass set to 25 u, melted the middle of the stack at 5000 K, held it at 3200 K for 4.5 ps, cooled it to 1400 K in 9 ps and then to 100 K, and relaxed it. r²SCAN in our DFT code at 500 eV (PAW, Γ point, dipole correction) then relaxed it for up to 12 steps, towards 0.12 eV/Å. Atoms tagged 0 stayed where the potentials put them, and those tagged 2 moved as one body. The undoped stacks' and crystalline oxides' values were calculated beforehand in our DFT code, with the same PAW files. A threshold shift is the vacuum step of a blank, which is the same stack with a layer of HfO₂, less this stack's. The learned potential is poor for open 4f shells, so it melted Y in place of Dy, and only the DFT relaxation tells the two apart. There Dy is trivalent, with its 4f electrons held in the core, so their levels are left out of the gap. In trials with C alone, no chain of bonds joined the silica to the hafnia in 12 of 16 cells. The shift of such a cell is that of two separate faces with the oxide between them, and not of a bonded gate stack. About half of the carbon was free CO₂.", "check_against_measurements": "This method missed its check: for six elements, differences between mean shifts were 0.32 V off, where 0.25 was allowed and predicting no change gives 0.44. That supports a large change's direction, and not its size. The other quantities are unchecked. No measured shift was compared for C. Measured with Dy alone, in other stacks: about −0.25 V from a 1 nm cap, of which an unknown share reached the interface (Van Elshocht et al., Journal of Vacuum Science and Technology B 27, 209, 2009).", "limits": "There is no silicon channel, gate metal or fixed charge, and the layer was put at the interface by hand. The potentials have no explicit long-range electrostatics. PET-MAD's energies favour large dipoles more than r²SCAN's do, so it probably exaggerates differences between layers. The slab's free faces can set its gap. The melt's height is fixed by an assumed volume for each oxide, which the added thickness mostly repeats.", "note": "This is one small glass. Its step scatters from glass to glass by 0.6 to 1.2 V, depending on the layer, so only the mean of many is a prediction. A state's shares are as our DFT code divides it among the atoms, and another division would give other shares.", "caution": "Some of these results are doubtful; see the notes after them.", "zero_of_the_shifts": "The blank only adds HfO₂ to HfO₂, which should shift nothing, yet its vacuum step lies 0.26 ± 0.05 V from that of the stack with no layer, for an unknown cause. So the zero of these shifts is unsure by about that much, and those from the blank were mostly more negative than the measured ones.", "r2SCAN": {"vacuum_step_hafnia_less_silica_eV": -1.923, "slab_gap_eV": 3.616, "highest_filled_state_shares": {"O": 0.96, "Si": 0.04, "Hf": 0.0, "C": 0.0, "Dy": 0.0}, "lowest_empty_state_shares": {"O": 0.4, "Si": 0.0, "Hf": 0.6, "C": 0.0, "Dy": 0.0}, "threshold_shift_V": 1.376, "largest_force_left_eV_per_angstrom": 0.107, "dopants": {"C": {"effective_coordination_number": 2.33, "oxygen_bond_angstrom": 1.201, "share_of_its_oxygens_on_Si": 0.0, "share_of_its_oxygens_on_Hf": 0.43}, "Dy": {"effective_coordination_number": 5.87, "oxygen_bond_angstrom": 2.304, "share_of_its_oxygens_on_Si": 0.7, "share_of_its_oxygens_on_Hf": 0.1}}, "Si_O_Si_bridges": 46, "oxygens_on_one_Si": 5, "O_O_bonds": 0}, "structure_from_the_learned_potentials": {"cell_angstrom": [10.5, 10.5, 30.0], "elements": "O O Si Si O O O O O Si O O O Si Si Si O O Si O Si O O Si O Si O Si O O O O O O O Si Si O Si O Si Si Si O O O Si Si O Si O O O O Si O O Si O O O O O O Si O O O O O Si O Hf O O O O Hf Hf Hf O O O O O Hf O Hf O Hf O O O O Hf Hf O O Hf O O O Hf Hf Hf O O O O Hf O O Hf O O Hf Hf O O O O O O O O Hf O Hf O O O O Hf O O O Hf Hf O Hf O O Hf O O C O O O O O Dy O C O O C C Dy O O C O O C O O", "tags": "01011100010100111110101100111011011000000010000101000001101110110101001122121222111121212111222212121112122211222112112212211112111212212221121211111111111111111111111", "positions_angstrom": [[4.548, 9.423, 6.217], [9.698, 3.591, 9.338], [1.286, 8.733, 8.826], [1.428, 0.921, 9.783], [4.485, 2.663, 11.017], [3.076, 0.838, 10.121], [8.358, 1.677, 8.387], [8.595, 7.397, 7.681], [8.01, 4.345, 7.492], [4.149, 6.811, 10.163], [7.079, 8.586, 5.728], [0.98, 1.676, 11.12], [4.397, 6.359, 8.604], [4.321, 5.8, 7.108], [5.34, 9.173, 11.807], [2.146, 4.403, 13.738], [8.922, 8.645, 10.066], [8.595, 4.173, 11.69], [9.507, 4.766, 10.424], [0.946, 1.65, 8.369], [9.345, 7.404, 9.117], [2.76, 8.645, 8.139], [5.87, 1.231, 9.573], [4.373, 4.178, 11.76], [8.089, 6.135, 5.501], [7.242, 4.876, 6.148], [6.779, 9.713, 11.23], [4.35, 1.753, 9.685], [4.364, 10.333, 12.32], [6.336, 0.711, 5.245], [4.732, 8.257, 10.57], [2.538, 6.848, 10.481], [6.229, 2.314, 7.285], [5.819, 8.119, 13.02], [2.019, 5.816, 12.917], [0.662, 1.818, 6.758], [0.393, 9.435, 6.151], [3.767, 2.085, 8.219], [6.037, 2.273, 5.687], [2.039, 2.406, 6.183], [8.977, 3.139, 7.956], [6.831, 1.205, 8.285], [7.245, 4.989, 12.276], [0.237, 0.528, 5.852], [6.647, 10.227, 7.664], [4.456, 2.57, 5.546], [3.451, 2.866, 6.802], [8.369, 9.405, 11.424], [1.895, 8.942, 5.71], [1.918, 5.583, 11.297], [9.952, 2.892, 6.674], [6.951, 3.549, 5.176], [3.434, 4.455, 7.084], [9.718, 8.455, 5.558], [8.378, 7.651, 6.093], [4.722, 5.67, 11.156], [2.778, 4.259, 10.992], [3.227, 8.516, 6.565], [5.998, 4.005, 12.355], [0.377, 5.282, 11.018], [3.662, 3.781, 13.288], [3.613, 6.975, 6.237], [7.505, 5.889, 13.679], [7.105, 6.385, 11.425], [6.135, 9.835, 6.167], [8.834, 5.995, 9.684], [0.512, 7.299, 9.003], [8.446, 8.312, 12.68], [0.296, 9.447, 7.764], [5.799, 5.492, 6.541], [7.199, 7.282, 12.803], [1.175, 9.824, 9.994], [1.516, 0.088, 23.295], [5.351, 8.842, 22.816], [6.804, 7.128, 21.209], [0.148, 0.092, 24.768], [2.623, 8.642, 19.821], [9.353, 1.838, 24.395], [1.516, 7.088, 23.294], [9.353, 8.837, 24.398], [9.347, 10.217, 20.737], [0.405, 8.014, 14.752], [3.763, 4.73, 19.763], [6.601, 0.039, 21.184], [5.396, 7.091, 24.774], [7.702, 8.877, 20.32], [8.208, 0.088, 24.823], [5.724, 5.477, 20.535], [2.628, 1.838, 23.011], [10.091, 5.669, 20.81], [3.989, 1.658, 20.056], [1.341, 3.324, 21.105], [0.149, 7.091, 24.768], [8.208, 3.589, 24.822], [4.101, 8.837, 24.399], [6.765, 7.088, 23.3], [5.812, 8.876, 19.461], [0.101, 5.344, 22.81], [4.418, 8.881, 20.738], [7.876, 1.839, 23.012], [0.132, 9.088, 18.587], [9.289, 1.859, 19.001], [5.854, 1.822, 20.528], [1.516, 3.588, 23.294], [2.605, 2.998, 19.596], [8.208, 7.088, 24.824], [5.397, 0.09, 24.772], [7.877, 5.339, 23.011], [0.771, 5.472, 19.235], [1.1, 5.106, 17.07], [7.879, 8.838, 23.012], [5.397, 3.59, 24.774], [4.1, 5.338, 24.4], [9.692, 0.015, 17.184], [2.468, 6.416, 17.605], [4.101, 1.837, 24.401], [0.519, 8.912, 20.598], [4.247, 6.95, 20.756], [0.102, 8.843, 22.811], [5.35, 5.343, 22.816], [1.284, 6.991, 21.196], [0.148, 3.59, 24.766], [2.956, 3.589, 24.822], [1.636, 1.024, 16.101], [1.188, 3.224, 13.241], [10.393, 1.579, 20.676], [6.676, 2.338, 18.851], [6.766, 0.087, 23.3], [9.323, 7.496, 20.534], [9.144, 3.939, 20.531], [6.995, 5.25, 19.042], [2.956, 0.088, 24.822], [2.594, 6.517, 19.544], [0.101, 1.843, 22.809], [2.63, 8.839, 23.008], [1.324, 0.137, 21.258], [9.352, 5.338, 24.396], [6.764, 3.589, 23.3], [5.35, 1.844, 22.816], [0.155, 1.942, 17.45], [7.652, 7.238, 16.205], [2.955, 7.088, 24.821], [8.18, 3.624, 18.8], [2.628, 5.339, 23.01], [6.365, 3.647, 21.212], [0.819, 8.304, 13.705], [1.222, 1.489, 19.138], [7.747, 2.166, 13.768], [10.273, 1.714, 15.175], [9.699, 3.802, 17.339], [4.792, 6.338, 15.464], [9.986, 1.93, 12.74], [3.478, 8.24, 15.289], [0.931, 1.114, 15.06], [5.715, 1.422, 14.587], [8.401, 9.164, 18.388], [4.136, 7.29, 15.377], [6.718, 1.794, 14.17], [2.909, 1.474, 12.429], [1.214, 8.604, 12.662], [1.272, 0.681, 13.897], [8.707, 6.906, 16.487], [9.139, 0.231, 11.825], [1.81, 4.778, 15.272], [9.571, 9.606, 18.049], [1.846, 3.394, 17.713], [9.781, 6.567, 16.808]]}, "structure_after_r2SCAN": {"cell_angstrom": [10.5, 10.5, 30.0], "elements": "O O Si Si O O O O O Si O O O Si Si Si O O Si O Si O O Si O Si O Si O O O O O O O Si Si O Si O Si Si Si O O O Si Si O Si O O O O Si O O Si O O O O O O Si O O O O O Si O Hf O O O O Hf Hf Hf O O O O O Hf O Hf O Hf O O O O Hf Hf O O Hf O O O Hf Hf Hf O O O O Hf O O Hf O O Hf Hf O O O O O O O O Hf O Hf O O O O Hf O O O Hf Hf O Hf O O Hf O O C O O O O O Dy O C O O C C Dy O O C O O C O O", "tags": "01011100010100111110101100111011011000000010000101000001101110110101001122121222111121212111222212121112122211222112112212211112111212212221121211111111111111111111111", "positions_angstrom": [[4.548, 9.423, 6.217], [9.716, 3.591, 9.321], [1.286, 8.733, 8.826], [1.406, 0.919, 9.79], [4.594, 2.572, 11.008], [3.058, 0.847, 10.124], [8.358, 1.677, 8.387], [8.595, 7.397, 7.681], [8.01, 4.345, 7.492], [4.154, 6.685, 10.183], [7.079, 8.586, 5.728], [0.951, 1.648, 11.138], [4.397, 6.359, 8.604], [4.321, 5.8, 7.108], [5.324, 9.075, 11.828], [2.317, 4.178, 13.806], [8.914, 8.638, 10.055], [8.607, 4.146, 11.689], [9.536, 4.726, 10.444], [0.946, 1.65, 8.369], [9.349, 7.395, 9.118], [2.76, 8.645, 8.139], [5.861, 1.157, 9.554], [4.46, 4.038, 11.773], [8.089, 6.135, 5.501], [7.242, 4.876, 6.148], [6.745, 9.616, 11.22], [4.358, 1.711, 9.665], [4.348, 10.235, 12.318], [6.336, 0.711, 5.245], [4.702, 8.125, 10.637], [2.557, 6.656, 10.55], [6.229, 2.314, 7.285], [5.828, 8.057, 13.061], [2.085, 5.594, 13.016], [0.662, 1.818, 6.758], [0.393, 9.435, 6.151], [3.767, 2.085, 8.219], [6.037, 2.273, 5.687], [2.039, 2.406, 6.183], [8.977, 3.139, 7.956], [6.831, 1.205, 8.285], [7.286, 4.951, 12.295], [0.237, 0.528, 5.852], [6.647, 10.227, 7.664], [4.456, 2.57, 5.546], [3.451, 2.866, 6.802], [8.338, 9.352, 11.418], [1.895, 8.942, 5.71], [1.953, 5.404, 11.386], [9.952, 2.892, 6.674], [6.951, 3.549, 5.176], [3.434, 4.455, 7.084], [9.718, 8.455, 5.558], [8.378, 7.651, 6.093], [4.774, 5.482, 11.066], [2.803, 4.07, 11.085], [3.227, 8.516, 6.565], [6.071, 3.932, 12.406], [0.412, 5.145, 11.101], [3.79, 3.582, 13.288], [3.613, 6.975, 6.237], [7.552, 5.85, 13.69], [7.08, 6.337, 11.443], [6.135, 9.835, 6.167], [8.892, 5.992, 9.74], [0.512, 7.299, 9.003], [8.441, 8.264, 12.67], [0.296, 9.447, 7.764], [5.799, 5.492, 6.541], [7.208, 7.229, 12.823], [1.176, 9.816, 10.0], [2.528, -0.603, 23.406], [6.363, 8.151, 22.926], [7.821, 6.429, 21.318], [1.16, -0.6, 24.878], [3.674, 7.981, 19.953], [10.366, 1.146, 24.506], [2.528, 6.397, 23.404], [10.366, 8.145, 24.508], [10.359, 9.535, 20.841], [0.264, 7.744, 14.709], [4.75, 4.079, 19.842], [7.539, -0.67, 21.283], [6.408, 6.4, 24.884], [8.727, 8.188, 20.404], [9.22, -0.604, 24.934], [6.697, 4.788, 20.646], [3.64, 1.147, 23.122], [11.088, 5.014, 20.949], [4.941, 1.071, 20.13], [2.336, 2.618, 21.202], [1.161, 6.4, 24.879], [9.22, 2.897, 24.933], [5.113, 8.145, 24.51], [7.777, 6.397, 23.411], [6.851, 8.14, 19.539], [1.113, 4.652, 22.921], [5.487, 8.195, 20.846], [8.888, 1.147, 23.122], [1.183, 8.428, 18.713], [10.269, 1.258, 19.173], [6.801, 1.14, 20.634], [2.528, 2.897, 23.405], [3.554, 2.381, 19.635], [9.22, 6.396, 24.935], [6.409, -0.601, 24.883], [8.889, 4.648, 23.121], [1.816, 4.754, 19.431], [1.931, 4.55, 17.275], [8.891, 8.146, 23.122], [6.409, 2.899, 24.885], [5.112, 4.646, 24.511], [10.756, -0.606, 17.35], [3.374, 5.814, 17.744], [5.113, 1.146, 24.511], [1.557, 8.24, 20.709], [5.262, 6.272, 20.895], [1.114, 8.151, 22.922], [6.362, 4.652, 22.927], [2.306, 6.335, 21.317], [1.16, 2.898, 24.877], [3.968, 2.898, 24.933], [2.123, 0.756, 15.763], [1.32, 2.992, 13.419], [11.429, 0.886, 20.774], [7.641, 1.61, 18.971], [7.778, -0.604, 23.411], [10.343, 6.832, 20.623], [10.042, 3.404, 20.635], [7.873, 4.577, 19.102], [3.968, -0.604, 24.933], [3.608, 5.871, 19.668], [1.113, 1.152, 22.92], [3.642, 8.147, 23.118], [2.353, -0.538, 21.356], [10.364, 4.647, 24.507], [7.777, 2.897, 23.411], [6.362, 1.152, 22.927], [1.085, 1.377, 17.542], [8.491, 6.533, 16.399], [3.967, 6.396, 24.932], [9.086, 2.969, 18.935], [3.64, 4.647, 23.12], [7.362, 2.952, 21.316], [0.582, 7.963, 13.613], [2.205, 0.846, 19.182], [7.906, 2.244, 13.963], [10.511, 1.208, 15.281], [10.604, 3.226, 17.523], [4.79, 6.121, 15.028], [10.068, 1.738, 12.846], [3.365, 7.949, 15.16], [1.159, 0.756, 14.921], [5.72, 1.583, 14.359], [9.455, 8.498, 18.486], [4.08, 7.037, 15.094], [6.793, 1.923, 14.133], [2.957, 1.407, 12.41], [0.898, 8.187, 12.522], [1.32, 0.372, 13.699], [9.556, 6.298, 16.743], [9.074, 0.19, 11.846], [2.234, 4.49, 15.375], [10.628, 8.958, 18.174], [2.752, 2.789, 17.739], [10.645, 6.052, 17.113]]}, "notes_on_the_results": {"known_limit": "Where our DFT code holds a lanthanide's 4f shell in the core, it uses pslibrary's PAW files with an added f projector. That projector was set by agreement with VASP, so a repeat in VASP isn't wholly independent. "}, "run_times": ["melt and quench of 2 cells with the learned potential PET-MAD, 64 runs (167 atoms): 2,157 to 5,094 s each on 4 vCPUs (AMD EPYC, Intel Xeon).", "r²SCAN relaxation in our DFT code, 122 runs (167 atoms): 182 to 1,385 s each on 16 vCPUs (AMD EPYC, Intel Xeon).", "HSE06 single point in our DFT code, 4 runs (167 atoms): 470 to 719 s each on 16 vCPUs (AMD EPYC).", "r²SCAN relaxation in our DFT code (167 atoms): 643 s on 16 vCPUs (AMD EPYC)."]}